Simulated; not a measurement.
{"formula": "LaNi9Si4", "space_group": "I4/mcm", "property": "electric field gradients and quadrupole couplings", "method": {"name": "r²SCAN", "program": "our DFT code", "known_error": "In our tests on 74 crystals, 83 quadrupole couplings of various elements lay typically 10% from the measured ones, and within 25% four times in five, though small ones can be far off."}, "notes": ["The gradients are for atoms at rest. Vzz is the tensor's principal value of largest size. A coupling is the size of eQVzz/h, for the isotope's tabulated quadrupole moment Q (Stone, IAEA, INDC(NDS)-0833, 2021). A site's number counts its element's sites in the structure's order."], "caution": "Some of these results are doubtful; see the notes after them.", "structure": {"cell": {"a": 7.802, "c": 11.341}, "sites": [["La", "4a", 0, 0, 0.25], ["Ni", "4d", 0, 0.5, 0], ["Ni", "16k", 0.0682, 0.2053, 0], ["Ni", "16l", 0.1293, 0.6293, 0.3155], ["Si", "16l", 0.1711, 0.6711, 0.1165]], "relaxed_in": "r²SCAN", "starting_structure": "a measured one from the Crystallography Open Database"}, "values": {"sites": {"La": {"Vzz_1e21_V_per_m2": 0.79, "asymmetry": 0.0, "Vzz_axis": "along c", "isotope": "139La", "quadrupole_coupling_size_MHz": 3.94, "highest_NQR_line_MHz": 0.844}, "Ni1": {"Vzz_1e21_V_per_m2": 3.08, "asymmetry": 0.36, "isotope": "61Ni", "quadrupole_coupling_size_MHz": 12.1, "highest_NQR_line_MHz": 6.17}, "Ni2": {"Vzz_1e21_V_per_m2": -2.41, "asymmetry": 0.49, "isotope": "61Ni", "quadrupole_coupling_size_MHz": 9.43, "highest_NQR_line_MHz": 4.9}, "Ni3": {"Vzz_1e21_V_per_m2": 2.01, "asymmetry": 0.7, "isotope": "61Ni", "quadrupole_coupling_size_MHz": 7.89, "highest_NQR_line_MHz": 4.26}, "Si": {"Vzz_1e21_V_per_m2": -1.57, "asymmetry": 0.76}}}, "ground_state": {"method": "r²SCAN", "program": "our DFT code", "energy_above_hull_meV_per_atom": 2, "magnetic_order": "none"}, "notes_on_the_results": {"notes": ["The gradient at Ni1, Ni2 and Ni3 is less sure than the known error says. In our repeats of gradients over 0.3 × 10²¹ V/m² that passed our other checks, our DFT code's and VASP's sizes differed by over a quarter at 17 of 48 sites of Ni and 12 of 44 of Ir, against 4% of all others.", "At Ni1, Ni2, Ni3 and Si, a coarser mesh of k-points may change the gradient by up to a quarter, or by 0.04 × 10²¹ V/m² where it is small."]}, "run_times": {"this_property": ["Our DFT code, r²SCAN single point with electric field gradients (28 atoms, 7×7×7 k-mesh): 36 s on 16 vCPUs (AMD EPYC).", "Our DFT code, r²SCAN single point with electric field gradients (28 atoms, 144 k-points): 49 s on 4 vCPUs (AMD EPYC).", "Together these used 13 vCPU-minutes."]}}